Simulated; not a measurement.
{"formula": "VCrB3", "space_group": "Cmcm", "property": "plasma frequency and Fermi velocity", "method": {"name": "r²SCAN", "program": "The DFT code and BoltzTraP2 26.3.1", "known_error": "In our tests on 28 metals, its plasma frequencies missed the measured ones by 13% in the median and were mostly too high, most of all in the magnets Fe and FeSn, at 1.7 and 2.6 times the measured."}, "notes": ["BoltzTraP2 interpolated the bands from 5326 irreducible k-points. The sums over the Fermi surface are at 300 K, without spin–orbit coupling, averaged over magnetic domains. The plasma frequency is Drude's, unscreened. All electrons are taken to have one mean free path λ, which isn't calculated. Correlations that make electrons heavier are left out.", "These are the figures of the magnetic order that is given, and can change much with that order.", "The remaining notes are on the crystal's structure and ground state.", "r²SCAN can give a metal moments that are too large, or that the real one lacks, and can choose the wrong order."], "structure": {"cell": {"a": 2.994, "b": 18.133, "c": 2.957}, "sites": [["V", "4c", 0, 0.0716, 0.25], ["Cr", "4c", 0, 0.7964, 0.25], ["B", "4c", 0, 0.3806, 0.25], ["B", "4c", 0, 0.4761, 0.25], ["B", "4c", 0, 0.672, 0.25]], "relaxed_in": "r²SCAN", "starting_structure": "a calculated one, made by putting other elements into a structure from the Materials Project or the Crystallography Open Database and relaxing it with the learned potential PET-OMat"}, "values": {"plasma_frequency_eV": 2.83, "rms_fermi_velocity_1e5_m_per_s": 2.48, "resistivity_times_mean_free_path_1e-16_ohm_m2": 16.6, "lowest_plasma_frequency_eV": 2.55, "highest_plasma_frequency_eV": 3.24, "resistivity_times_mean_free_path_along_best_axis_1e-16_ohm_m2": 13.2, "resistivity_times_mean_free_path_along_worst_axis_1e-16_ohm_m2": 19.5}, "ground_state": {"method": "r²SCAN", "program": "dft", "energy_above_hull_meV_per_atom": 0, "magnetic_order": "antiferromagnetic"}, "notes_on_the_results": {"notes": ["The plasma frequency is 3.24 eV along a, 2.66 along c and 2.55 along b, with a root mean square of 2.83. On their own k-mesh, these sums have 0.40 states per eV and atom at the Fermi level.", "The resistivity times λ is 13.2 × 10⁻¹⁶ Ω m² along a, 18.7 along c and 19.5 along b, with a harmonic mean of 16.6."]}, "run_times": {"this_property": ["r²SCAN single point with band energies, 17 runs (20 atoms, 600 k-points, spin-polarised): from 42 s (bands at 351 k-points) to 71 s (bands at 665 k-points) on 16 vCPUs (AMD EPYC), summing to 16 min.", "BoltzTraP2, band interpolation and Boltzmann transport, 3 runs (20 atoms, 18 bands): from 6 s (260 irreducible k-points) to 19 s (1,872 irreducible k-points) on 4 vCPUs (AMD EPYC), summing to 33 s.", "BoltzTraP2, band interpolation and Boltzmann transport (20 atoms, 18 bands, 5,326 irreducible k-points): 66 s on 32 vCPUs (AMD EPYC).", "Together these used 4.8 vCPU-hours."]}}